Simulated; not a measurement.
{"formula": "TlPF6", "space_group": "R-3m", "property": "refractive index and optical absorption", "method": {"name": "r²SCAN by independent particles, moved to HSE06's gap, without excitons, local fields, phonons or spin–orbit coupling", "program": "dft", "known_error": "In our tests on 54 crystals with direct gaps over 1.2 eV, it missed the refractive index measured below the gap by 3% on average, while Abbe numbers were about a quarter too high, and absorption near the edge was often only half the measured."}, "notes": ["If p, d or f levels of Tl form a band edge, spin–orbit coupling mixes them, which can shrink the spread between polarisations.", "The onsets share the error of HSE06's gap. In our tests on ten halides of Tl or Pb, HSE06 without spin–orbit coupling missed the measured gap by 0.3 eV on average, either way.", "In our tests on five halides of Tl or Pb, HSE06's gap with the coupling was 0.4 to 1.0 eV narrower than the measured one.", "Coordinates of k are in the reciprocal axes of the conventional cell.", "The remaining notes are on the crystal's structure and ground state.", "Without spin–orbit coupling, the gap in r²SCAN of a halide of Tl or Pb is typically about 10% too narrow.", "With spin–orbit coupling a gap in r²SCAN is usually too narrow, so it needn't be nearer the real one than the gap without."], "caution": "Some of these results are doubtful; see the notes after them.", "structure": {"cell": {"a": 5.356, "c": 14.43}, "sites": [["Tl", "3a", 0, 0, 0], ["P", "3b", 0, 0, 0.5], ["F", "18h", 0.1425, 0.8575, 0.4353]], "relaxed_in": "r²SCAN", "starting_structure": "a calculated one from the Materials Project"}, "values": {"refractive_index_at_long_wavelengths": 1.52, "electronic_permittivity": 2.32, "refractive_index_at_589_nm": 1.54, "birefringence_at_long_wavelengths": 0.001, "birefringence_at_589_nm": 0.002, "abbe_number": 57, "onset_of_direct_absorption_at_1_per_μm_eV": 7.52, "onset_above_band_gap_eV": 0.36, "onset_of_direct_absorption_at_10_per_μm_eV": 7.67, "direct_absorption_at_589_nm_per_μm": 0, "efficiency_of_an_ideal_solar_cell_0.5_μm_thick_by_direct_absorption_percent": 0.0}, "ground_state": {"method": "r²SCAN", "program": "dft", "energy_above_hull_meV_per_atom": 0, "magnetic_order": "none"}, "notes_on_the_results": {"notes": ["Every transition is moved up by 0.75 eV, which makes the least direct gap 7.52 eV, as in HSE06. The band gap in HSE06 is 7.16 eV, and without phonons nothing is absorbed between the two.", "The transition across r²SCAN's least direct gap, at the zone-boundary point k = (0, 0, 1.5), is allowed: its Kane energy 2|p|²/m is 3.51 eV, as a mean over polarisations (0.00 across c and 11 along c).", "Some polarisation reaches 1 per μm at 7.52 eV, and at 7.62 eV all of them do, a spread of 0.11 eV. By axis, it is first reached at 7.62 eV across c and 7.52 eV along c.", "Up to 15 eV, the mean ε₂, smoothed by 0.1 eV, has peaks of 3.8 at 8.6 eV, 0.90 at 11.2 eV and 0.70 at 12.7 eV.", "Spin–orbit coupling, which is left out, narrows the least direct gap by 0.38 eV, and may move the onsets by as much."]}, "run_times": {"this_property": ["HSE06 single point with band energies (8 atoms, 50 k-points, bands at 2 k-points): 8 s on 16 vCPUs (Intel Xeon).", "r²SCAN single point with independent-particle optics (8 atoms, 162 k-points, 81-point k-mesh for the optics, 60 bands, k·p interpolation between the k-points): 28 s on 4 vCPUs (Intel Xeon).", "r²SCAN single point with independent-particle optics (8 atoms, 162 k-points, 1 k-point for the optics, 20 empty bands): 5 s on 4 vCPUs (AMD EPYC).", "Together these used 4.3 vCPU-minutes."]}}